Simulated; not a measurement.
{"formula": "Hf3Fe2", "space_group": "P4/mmm", "property": "magnetic ground state among collinear orders", "method": {"name": "r²SCAN", "program": "dft", "known_error": "On metals of V to Ni other than oxides and halides in our tests, it told rightly whether a magnet has a net moment or is an antiferromagnet in 82 of 96, made strong magnets' net moments 14% too large on average, and gave moments to 13 of 22 that have no magnetic order. Its competing phases and elements may have used any of our builds. Put on one zero, their energies agreed within 0.13 meV per atom in nine of ten, but about one magnetic run in fifty ended in another state."}, "notes": ["The moments are spins alone, and a site's is that within a sphere whose radius is about 0.4 of its atom's shortest bond.", "A label such as Hf4 counts that element's sites, in the structure's order.", "The values with spin–orbit coupling rest on a further run, with no atom moved and the spins started along c. All the others leave it out.", "r²SCAN puts the magnetic metals Cr, Fe and Co too low in energy beside many of their compounds, so one that has been made can seem unstable, most of all where that element is among its competing phases.", "Plain r²SCAN's moments in the antiferromagnetic metals that we tested were about right where the measured ones are large, but 1 to 2 μB too high where those are about 2 μB or less. Plain r²SCAN also gives moments, small or large, to many metals that have no magnetic order."], "caution": "Some of these results are doubtful; see the notes after them.", "values": {"magnetic_order": "antiferromagnetic", "kind_of_order_is_decided_in_this_method": true, "net_moment_μB_per_formula_unit": 0.0, "site_moments_μB": {"Hf4": [0.17, -0.17], "Fe1": [1.11, -1.11], "Fe2": [1.26, -1.26]}, "with_spin_orbit": {"sizes_of_spin_moments_μB": {"Hf": {"from": 0.0, "to": 0.18}, "Fe": {"from": 1.03, "to": 1.27}}}, "without_it_on_the_same_k_points": {"sizes_of_spin_moments_μB": {"Hf": {"from": 0.0, "to": 0.18}, "Fe": {"from": 1.05, "to": 1.27}}}, "list_of_orders": [{"order": "the ground state's order (spins opposed in all of the Fe1–Fe1 pairs at 3.10 Å, all of the Fe1–Fe2 pairs at 3.12 Å, none of the Fe1–Fe1 pairs at 3.16 Å and none of the Fe2–Fe2 pairs at 7.45 Å)", "energy_meV_per_magnetic_atom": -7.6}, {"order": "spins opposed in all of the Fe1–Fe1 pairs at 3.10 Å, all of the Fe1–Fe2 pairs at 3.12 Å, none of the Fe1–Fe1 pairs at 3.16 Å and all of the Fe2–Fe2 pairs at 7.45 Å", "energy_meV_per_magnetic_atom": -2.3}, {"order": "spins opposed in all of the Fe1–Fe2 pairs at 3.12 Å, none of the Fe1–Fe1 pairs at 3.16 Å and none of the Fe2–Fe2 pairs at 7.45 Å (1.1 μB on only 3/4 of the Fe)", "energy_meV_per_magnetic_atom": -1.4}, {"order": "parallel spins (0.2 to 1.2 μB on Fe)", "energy_meV_per_magnetic_atom": 0}]}, "structure": {"cell": {"a": 3.174, "c": 16.711}, "sites": [["Hf", "1a", 0, 0, 0], ["Hf", "1d", 0.5, 0.5, 0.5], ["Hf", "2g", 0, 0, 0.1853], ["Hf", "2g", 0, 0, 0.37], ["Fe", "2h", 0.5, 0.5, 0.093], ["Fe", "2h", 0.5, 0.5, 0.2795]], "relaxed_in": "r²SCAN", "starting_structure": "a calculated one from the Alexandria database"}, "ground_state": {"method": "r²SCAN", "program": "dft", "energy_above_hull_meV_per_atom": 76}, "notes_on_the_results": {"notes": ["By their coarse meshes of k-points, the list's energies can be several meV off.", "Spins are opposed in all of the Fe1–Fe1 pairs at 3.11 Å and in all of the Fe1–Fe2 pairs at 3.12 Å.", "This is the lowest state found from 33 collinear starts. The list's distances and energies, per Fe, are from rougher runs with fewer k-points, on the structure relaxed from parallel spins. With the two compared states relaxed and with the full k-points, this state lies 8.3 meV per Fe below the state that parallel spins led to. The list leaves out further states, from +0.8 up."]}}